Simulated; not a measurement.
{"formula": "In3PO4", "space_group": "P6_3", "property": "point defect", "of": {"defect": "Cl on O's site", "site": ["O", "6c", 0.1319, 0.5513, 0.6177]}, "method": {"name": "HSE06 supercell at one k-point, with the atoms held where r²SCAN left them after a search in PBEsol, and corrected for its size", "program": "VASP 6.6.1, with our DFT code for the band gap and the permittivities, our DFT code for the step to the valence-band top, and pydefect 0.10.1 for the correction", "known_error": "Twenty donors' levels were 0.13 eV from measured ones on average, but the eight deeper than 0.1 eV were 0.3 off and the worst 1.2. Any check of this hybrid's levels against measurement, here or in the notes, used r²SCAN's step from the supercell's highest filled level to the valence-band top. None was repeated with the hybrid's own step, which is used here. That step is calculated in our DFT code, and is taken to be the same in VASP."}, "notes": ["Charges from +1 to −1 were calculated, in a supercell of 48 atoms whose images lie 9.6 Å apart. There, at one mean-value k-point, away from Γ, VASP relaxed twelve defect structures with PBEsol, and then, with r²SCAN, the best at each charge that the defect held. A relaxation stops, often at its first step in the second functional, once it is predicted to gain under 4 meV more in the first or 8 meV in the second, and that gain is counted. One that runs out of steps may have up to 50 meV left. The size correction (after Kumagai and Oba) uses a static permittivity of 19.4 to 19.8 by axis. Of two sites it is on the one that is lowest at a charge of +1, by 0.05 eV in PBEsol. Its other charges were started only there, and on another site its levels may differ.", "Only the nearest neighbours are listed, so longer bonds may be left out.", "The remaining notes are on the crystal's structure and ground state.", "The gap of an oxide of Zn, Cd, In or tetravalent Sn in r²SCAN is often half the real one."], "values": {"host_band_gap_eV": 1.18, "stable_charges": [1, -1], "transition_levels": [{"charges": "+1/-1", "above_valence_band_eV": 0.58, "below_conduction_band_eV": 0.61}]}, "structure": {"cell": {"a": 8.324, "c": 4.835}, "sites": [["In", "6c", 0.0871, 0.351, 0], ["P", "2b", "1/3", "2/3", 0.5107], ["O", "2b", "1/3", "2/3", 0.1896], ["O", "6c", 0.1319, 0.5513, 0.6177]], "relaxed_in": "r²SCAN", "starting_structure": "a calculated one, made by putting other elements into a structure from the Materials Project or the Crystallography Open Database and relaxing it with the learned potential PET-OMat"}, "ground_state": {"method": "r²SCAN", "program": "our DFT code", "energy_above_hull_meV_per_atom": 51, "magnetic_order": "none"}, "notes_on_the_results": {"notes": ["VASP then ran HSE06 on three of the defect's structures and on the perfect cell, with the atoms held. Those are the states that were stable in r²SCAN or might become so, and the hybrid hasn't tested any other charge. The valence-band top is the perfect cell's highest level, moved by HSE06's own step from its k-point to the true top, and the gap of 1.2 eV is HSE06's by our DFT code. The step from the perfect cell's highest filled level to the valence-band top is 0.30 eV, by two HSE06 runs in our DFT code on r²SCAN's structures: the perfect supercell at its one k-point, and the crystal's own cell on a k-mesh. Having only one k-point shifts that level, usually downwards through the exact exchange, and counting the step from it cancels that error.", "As the Fermi level rises through the gap, the defect's charge goes from +1 to −1. (+1/−1) lies 0.58 eV above the valence-band top and 0.61 eV below the conduction-band bottom. It takes more than one electron at once (negative U), and there the charge 0 lies 0.36 eV higher.", "Counting from the valence-band top, the study from r²SCAN's energies, in the same gap, has (+1/−1) at 0.47 eV. That study's figures are by VASP.", "At a charge of +1, it has 1 P at 2.07 Å, where O had 1 P at 1.55 Å, and 2 In atoms have moved 0.7 to 0.8 Å away from the defect's site. At a charge of −1, it has 5 In at 2.66 to 3.22 Å and 5 O at 2.96 to 3.17 Å, where O had 1 P at 1.55 Å, 3 In at 2.39 to 3.22 Å and 4 O at 2.52 to 3.09 Å (of which 1 P is now 3.28 Å away), and lies 0.5 Å off the site, and one P atom has moved 1.4 Å away from the defect's site."]}, "run_times": {"this_property": ["Our DFT code, r²SCAN single point (16 atoms, 45 k-points): 10 s on 4 vCPUs (Intel Xeon).", "Our DFT code, HSE06 single point with band energies (16 atoms, 96 k-points, bands at 4 k-points): 3.0 min on 16 vCPUs (AMD EPYC).", "Our DFT code, r²SCAN single point with band energies (16 atoms, 96 k-points, bands at 4 k-points): 21 s on 4 vCPUs (AMD EPYC).", "Our DFT code, r²SCAN DFPT Γ-point phonons, permittivity and Born charges with their ground state (16 atoms, 96 k-points, further k-points of its own for the field's response): 85 s on 16 vCPUs (AMD EPYC).", "pydefect, finite-size charge corrections, 13 runs: 2 to 4 s each on 4 vCPUs, summing to 36 s.", "Our DFT code, HSE06 single point of the perfect supercell for the step to the valence-band top (48 atoms, 1 k-point): 39 s on 16 vCPUs (Intel Xeon).", "Our DFT code, HSE06 single point with band edges for the step to the valence-band top (16 atoms, 80 k-points): 73 s on 16 vCPUs (Intel Xeon).", "Its runs, timed or not, include those on the perfect crystal, and the semilocal search for the defect's structures."]}}